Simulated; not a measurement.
{"formula": "Zr2Ru5B2Sb", "space_group": "P4/mbm", "property": "Mössbauer parameters", "of": {"nucleus": "121Sb"}, "method": {"name": "r²SCAN", "program": "dft", "known_error": "In our tests its isomer shifts missed 16 measured ones by 0.5 mm/s on average, and its quadrupole couplings missed 83 measured ones of various elements, three of them Sb's, by 10% in the median."}, "notes": ["The parameters are for atoms at rest. Velocities are for the γ ray of 37.13 keV. The coupling is eQVzz, for the ground level's tabulated quadrupole moment Q of −543 mb (Stone, IAEA, INDC(NDS)-0833, 2021).", "The isomer shift is against InSb, from the density at the nucleus by a straight line that is fitted to the measured shifts of 16 sites. In our tests that line put InSb itself at +0.47 mm/s, and not at zero. How well it ranks similar crystals hasn't been tested.", "Spin–orbit coupling is left out, which can move the gradients at and beside Sb. In our tests it moved some heavy elements' by next to nothing, and Bi's in Bi₂Se₃ by over half."], "values": {"sites": {"Sb": {"isomer_shift_mm_per_s": 3.67, "quadrupole_coupling_mm_per_s": -6.77, "Vzz_1e21_V_per_m2": 15.4, "asymmetry": 0, "Vzz_axis": "along c"}}}, "structure": {"cell": {"a": 9.47, "c": 3.099}, "sites": [["Zr", "4g", 0.1753, 0.6753, 0], ["Ru", "2c", 0, 0.5, 0.5], ["Ru", "8j", 0.0706, 0.2201, 0.5], ["B", "4g", 0.3793, 0.8793, 0], ["Sb", "2a", 0, 0, 0]], "relaxed_in": "r²SCAN", "starting_structure": "a guess, made by putting other elements into another crystal's structure, and relaxing or resizing it with learned potentials"}, "ground_state": {"method": "r²SCAN", "program": "dft", "energy_above_hull_meV_per_atom": 0, "magnetic_order": "none"}, "notes_on_the_results": {"notes": ["By Löwdin's projections, Sb's valence shell holds 1.38 s and 3.30 p electrons, of which the p orbital along the axis of Vzz holds 0.97 electrons, and the two across it 1.16 each on average. These counts move charge from anions to cations, so they compare only between sites with like neighbours, and to about 0.03 electron. In our tests an imbalance of under 0.2 electron followed the gradient poorly. In a few test crystals an s electron was worth about −19 mm/s of shift, and a p electron +1."]}, "run_times": {"this_property": ["r²SCAN single point with electric field gradients, 2 runs (20 atoms): 12 s (324 k-points) and 13 s (650 k-points) on 16 vCPUs (AMD EPYC).", "r²SCAN single point (20 atoms, 324 k-points): 26 s on 16 vCPUs (Intel Xeon).", "Together these used 14 vCPU-minutes."]}}